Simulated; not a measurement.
{"formula": "MnPO4", "space_group": "C2/c", "property": "altermagnetism and spin splitting", "method": {"name": "r²SCAN+U (U = 1.7 eV on Mn)", "program": "dft", "known_error": "Its classing of a given order agreed with a second analysis for all 137 antiferromagnets in our tests, so it is as sure as the calculated order and structure."}, "notes": ["These values belong to the calculated collinear order, which may well not be the real one, and another order would have others.", "The remaining notes are on the crystal's structure and ground state.", "In our tests on oxides, the gap in r²SCAN with a U missed measured ones by 0.5 eV on average, and was about as often too wide as too narrow.", "r²SCAN+U can choose the wrong magnetic order, or give one to a crystal that really has none."], "caution": "The crystal's structure or ground state is in some doubt; see the notes after the results.", "values": {"is_altermagnet": false, "largest_spin_moment_within_a_sphere_μB": 3.24, "best_other_order_less_best_altermagnet_meV_per_magnetic_atom": -0.8}, "structure": {"cell": {"a": 9.364, "b": 7.573, "c": 9.999, "beta": 113.73}, "sites": [["Mn", "8f", 0.2249, 0.0601, 0.4269], ["P", "8f", 0.0772, 0.2238, 0.0769], ["O", "8f", 0.1076, 0.2374, 0.4774], ["O", "8f", 0.1107, 0.1324, 0.9564], ["O", "8f", 0.1276, 0.4174, 0.0949], ["O", "8f", 0.1429, 0.1246, 0.2184]], "relaxed_in": "r²SCAN+U (U = 1.7 eV on Mn)", "starting_structure": "a calculated one from the Alexandria database"}, "ground_state": {"method": "r²SCAN+U", "program": "dft", "energy_above_hull_meV_per_atom": 64, "magnetic_order": "antiferromagnetic"}, "notes_on_the_results": {"notes": ["In the calculated order, spins are opposed in all of the Mn–Mn pairs at 3.17 Å and in all at 4.27 Å. The real crystal's pattern can be another.", "It isn't an altermagnet, since an inversion takes one spin's atoms to the other's, which makes the two spins' bands the same at every k-point. Of the orders that were searched, the best altermagnet lies 0.8 meV per Mn higher. That compares the best order of each sort on the structure and k-points of the search's rougher runs, and so leaves out what each gains by relaxing.", "The remaining notes are on the crystal's structure and ground state.", "The crystal lies 64 meV per atom above another structure of this formula, one built by analogy with a form of MnAsO₄, in space group P2_1/c.", "In rougher runs, whose k-points may differ, another magnetic order lies only 1.7 meV per Mn above the one that is given, and has a gap in r²SCAN+U that is about 0.4 eV narrower."]}}